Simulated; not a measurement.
{"formula": "KSO2Cl", "space_group": "P2_1", "property": "orbital make-up of the electronic states", "method": {"name": "r²SCAN, with Löwdin's projections of the states", "program": "our DFT code", "known_error": "In our tests on 61 crystals, our DFT code and VASP agreed within 0.05 eV on a centre and 1 point on a share nine times in ten, but another choice of orbitals often changes a share by 10 to 60% of itself, and typically moves a centre by 0.1 eV, or by 0.3 for an early metal's d and 0.7 for a metal's p."}, "notes": ["Our DFT code projects the states on free atoms' orbitals, made orthogonal by Löwdin's method, and our own script averages over energy, so counts and shares are approximate.", "A shell's centre is the mean energy of the middle 80% of its filled states, over all its element's atoms, and its marks are the means around their 10% and 90% points. Its count includes its share of the bonds, so a formally empty shell has one too.", "What a shell has below the lowest energy that is counted, as in the 2s bands of N, O and F, is left out, so its count can be short.", "Energies are from the valence-band top, and states are counted down to −12 eV, or −17 for K 3p. A shell may have gaps between its marks, so its centre is a mean and needn't be a level. Weight in a distant band can pull a mark far out, and the centre too.", "The shares of the highest filled and the lowest empty state are means over any states that are degenerate with them. Those within 0.3 eV can differ, since a flatter band nearby can outweigh that state.", "The rest of the states lies in shells that aren't named, such as most elements' outer s, or in no orbital, as between the atoms. Most metals' empty p shells aren't projected on, so their neighbours' counts and shares take in part of that weight.", "The remaining notes are on the crystal's structure and ground state.", "The gap in r²SCAN is typically 20 to 30% too narrow, by our tests."], "values": {"filled_shells": {"K 3p": {"electrons_per_atom": 6.0, "centre_eV": -11.22, "lower_mark_eV": -11.3, "upper_mark_eV": -11.2}, "S 3p": {"electrons_per_atom": 2.3, "centre_eV": -5.15, "lower_mark_eV": -6.5, "upper_mark_eV": -1.5}, "Cl 3p": {"electrons_per_atom": 5.6, "centre_eV": -0.88, "lower_mark_eV": -2.4, "upper_mark_eV": -0.2}, "O 2p": {"electrons_per_atom": 4.8, "centre_eV": -3.26, "lower_mark_eV": -6.4, "upper_mark_eV": -1.0}}, "shares_within_0.3_eV_of_the_valence_band_top_percent": {"Cl 3p": 46, "O 2p": 30, "S 3p": 11, "the rest": 13}, "shares_within_0.3_eV_of_the_conduction_band_bottom_percent": {"S 3p": 47, "O 2p": 32, "Cl 3p": 14, "the rest": 7}, "shares_of_the_highest_filled_state_percent": {"Cl 3p": 47, "O 2p": 28, "S 3p": 11, "the rest": 14}, "shares_of_the_lowest_empty_state_percent": {"S 3p": 46, "O 2p": 31, "Cl 3p": 14, "the rest": 9}}, "structure": {"cell": {"a": 4.788, "b": 6.618, "c": 7.733, "beta": 109.35}, "sites": [["K", "2a", 0.1413, 0, 0.2827], ["S", "2a", 0.3941, 0.1099, 0.8863], ["Cl", "2a", 0.3263, 0.8109, 0.6744], ["O", "2a", 0.1171, 0.1028, 0.9264], ["O", "2a", 0.4002, 0.2751, 0.7621]], "relaxed_in": "r²SCAN", "starting_structure": "a calculated one, made by putting other elements into a structure from the Materials Project or the Crystallography Open Database and relaxing it with the learned potential PET-OMat"}, "ground_state": {"method": "r²SCAN", "program": "our DFT code", "energy_above_hull_meV_per_atom": 46, "magnetic_order": "none"}, "notes_on_the_results": {"notes": ["The highest energy at which K 3p holds most of the states is −11.15 eV, and the next band begins 1.65 eV above that."]}, "run_times": {"this_property": ["Our DFT code, r²SCAN single point with density of states (10 atoms, 96 k-points, 864-point k-mesh for the density of states): 53 s on 16 vCPUs (Intel Xeon)."]}}